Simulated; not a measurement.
{"material": "amorphous C₈₄H₁₆ at 2.822 g/cm³", "nominal_atomic_percent": {"C": 84.0, "H": 16.0}, "how_its_cells_were_made": "Learned potentials (NEPs) cooled 6 melts of about 112 atoms (starting temperature 4000 K) at 35 to 560 K/ps, at the stated density. Of several coolings of each, the amorphous one of lowest energy was annealed by the learned potential PET-MAD. The amorphous ones were 6 from NEP89. VASP, in r²SCAN+rVV10 without spin, then relaxed each glass's atoms at 0 K. Springs hindered gas molecules from forming while it was hot. The density is an input. So fast a quench leaves far more dangling bonds than a real film has, and the composition may really crystallise or unmix.", "cell": "Number 1 of 6. One cell's values scatter about the glass's.", "atoms_in_the_cell": {"C": 95, "H": 18}, "structure": {"method": "A learned potential's quench, last relaxed in r²SCAN+rVV10 by our DFT code.", "cubic_cell_side_angstrom": 8.803, "positions_angstrom": {"C": [[4.55, 2.34, 2.07], [3.97, 2.02, 4.41], [1.74, 7.02, 1.52], [4.31, 6.61, 4.38], [8.34, 4.03, 6.86], [1.99, 7.39, 7.94], [6.93, 2.09, 8.48], [5.59, 2.1, 6.34], [7.64, 6.28, 2.73], [4.12, 0.6, 0.29], [2.38, 2.64, 0.97], [0.22, 2.6, 1.76], [0.34, 1.46, 0.88], [0.05, 8.39, 5.42], [4.93, 1.43, 0.95], [1.69, 0.0, 3.17], [6.52, 5.39, 5.16], [4.27, 4.2, 0.5], [8.73, 0.7, 7.61], [5.07, 7.55, 5.26], [5.78, 7.64, 8.35], [3.61, 0.53, 4.5], [8.48, 6.16, 3.8], [2.13, 8.53, 6.98], [6.33, 1.5, 0.71], [8.13, 7.99, 0.9], [1.97, 7.3, 2.94], [8.22, 8.17, 8.22], [6.35, 2.53, 3.93], [6.77, 8.69, 6.36], [4.22, 2.53, 5.84], [0.78, 4.03, 8.77], [3.88, 8.69, 3.13], [6.98, 3.98, 7.01], [6.9, 8.78, 3.97], [1.63, 2.47, 7.06], [8.39, 0.41, 1.67], [3.25, 3.33, 0.01], [3.57, 7.23, 3.14], [6.1, 4.84, 6.37], [4.82, 4.69, 7.07], [3.58, 8.56, 6.89], [1.23, 5.3, 8.67], [2.12, 0.36, 4.59], [2.14, 7.81, 0.48], [5.45, 0.63, 6.63], [6.27, 2.84, 7.47], [0.36, 3.12, 7.73], [1.75, 1.32, 0.34], [7.93, 5.54, 5.0], [6.67, 2.26, 5.28], [2.93, 2.83, 3.69], [5.76, 6.22, 0.23], [6.2, 5.72, 2.71], [7.25, 5.81, 0.37], [4.86, 5.12, 8.43], [5.45, 6.54, 1.72], [2.81, 0.61, 2.33], [1.59, 6.09, 7.57], [1.55, 8.18, 5.57], [1.24, 6.32, 3.84], [4.33, 8.77, 5.71], [7.05, 3.48, 3.06], [5.15, 1.99, 3.41], [2.73, 0.31, 0.84], [1.2, 3.54, 1.31], [6.96, 7.72, 7.45], [4.96, 3.75, 1.67], [3.23, 6.12, 5.32], [3.03, 2.19, 2.29], [7.84, 6.77, 1.37], [8.39, 1.93, 8.39], [3.68, 3.87, 6.45], [4.04, 6.47, 1.96], [6.36, 8.14, 5.03], [8.33, 8.77, 4.06], [6.06, 4.29, 2.31], [1.4, 5.57, 6.17], [0.02, 5.02, 6.0], [7.93, 1.88, 5.47], [1.48, 1.02, 7.62], [6.34, 1.04, 3.19], [1.42, 4.73, 2.09], [7.14, 1.3, 1.95], [5.47, 5.58, 4.08], [2.77, 4.68, 5.52], [1.81, 6.67, 5.21], [0.27, 0.23, 2.98], [1.39, 5.76, 1.18], [1.66, 4.92, 3.41], [8.12, 0.64, 6.26], [7.81, 2.6, 2.23], [2.86, 3.25, 7.52], [2.41, 4.02, 4.2], [4.65, 8.7, 7.88]], "H": [[7.34, 4.78, 0.7], [7.78, 5.83, 8.24], [8.66, 2.15, 4.71], [3.68, 5.46, 2.12], [3.58, 1.83, 6.37], [3.55, 6.38, 6.34], [1.67, 1.32, 4.81], [7.74, 4.1, 3.6], [6.09, 8.24, 0.39], [5.76, 7.57, 1.88], [1.54, 2.56, 5.98], [4.87, 8.79, 2.75], [7.16, 6.76, 7.0], [3.63, 6.79, 1.03], [4.95, 4.62, 4.05], [0.12, 7.42, 7.9], [5.22, 6.96, 6.16], [8.4, 7.45, 5.7]]}}, "density": {"method": "It's an input.", "g_per_cm3": 2.82}, "pressure": {"method": "The static pressure at that density, in r²SCAN+rVV10 by our DFT code.", "known_error": "It was within 1.5 GPa of VASP's in 19 films. It depends on the quench, and isn't a prediction of a deposited film's stress.", "caution": "Some of these results are doubtful; see the notes after them.", "gpa": 18.9, "notes_on_the_results": {"caution": ["At this density the quenched network is strongly compressed, so the values below aren't those of a film that is free of stress."]}}, "thermal_conductivity": {"method": "Calculated by the harmonic theory of Allen and Feldman, in r²SCAN+rVV10 without spin, by our plane-wave PAW DFT code. That relaxed the cell's atoms again at its volume, to 0.003 eV/Å, and found its force constants by perturbation theory, at 500 eV and the k-point (¼, ¼, ¼). They were interpolated to 4×4×4 wavevectors. The long-ranged forces of the Born charges are left out in this cell, where the filled and empty levels at that k-point, which may be a defect's, lie within 0.5 eV, and the levels there are smeared by 0.05 eV. A mode's diffusivity sums its couplings to the others by the heat flux, and we gave that sum's delta function a Gaussian's standard deviation of 3 meV, which is four spacings of the lower half of the modes. The modes have Bose–Einstein statistics, and the structure is frozen at every temperature. Anharmonicity, the long free paths of sound waves, any electrons' heat and a film's interfaces are left out.", "known_error": "It failed its check, and can read far too low. For 17 films of silicon nitride, silicon and carbon at room temperature, it gave a median 0.7 of the measured value, and 0.4 to 1.0 for eight in ten. It told them apart no better than one constant does. Hydrogenated silicon came out at a third of the measured value, and a bulk diamond-like carbon at under a tenth. Three carbon films read 0.8 to 1.5 at room temperature, and 0.4 to 0.9 at 100 K.", "cautions": ["Some of these results are doubtful; see the notes after them."], "at_300_k_w_per_m_k": 2.09, "along_x_y_and_z_at_300_k_w_per_m_k": [2.07, 1.76, 2.46], "by_temperature_w_per_m_k": {"100 K": 0.451, "150 K": 0.878, "200 K": 1.32, "250 K": 1.73, "300 K": 2.09, "400 K": 2.65, "500 K": 3.03, "600 K": 3.29}, "notes_on_the_results": {"cautions": ["In this cell, halving or doubling the Gaussian changes the value at 300 K by 13%.", "In this cell, halving or doubling the Gaussian changes the value at 100 K by 40%."]}}, "run_times": ["r²SCAN+rVV10 relaxation, perturbation theory and Allen–Feldman sums in our DFT code (113 atoms): 312 s on 16 vCPUs (AMD EPYC)."]}